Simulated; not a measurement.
{"series": "Decomposition of MOI3 in the gas", "what_changes": "the metal M", "about": "These values are gathered from the members' own records, and the series may have further members that aren't given here. A pair of members is compared in the methods that have both. The methods disagree on it if two put it in opposite orders, each by more than any stated margin, and it's otherwise too close to tell if one is within that margin. Signs are counted likewise. A percentage is null where the mean size is within the margin. Agreement between methods doesn't show that they're right.", "quantities": [{"quantity": "log10 of the forward rate per second of the first step of decomposition, or of a ceiling on it, at 300 °C", "methods_and_checks": ["Single points in Gaussian bases in the DFT code, on PBE0-D3(BJ) structures, for the single steps that a search with the learned potential OrbMol-v2 found likeliest. Saddles have transition-state theory's rates, and bonds that break without one a ceiling, from rejoining at every collision. The rates are for 10 Pa of the vapour in 100 Pa of N2, and are forward ones alone, so less is lost where the products rejoin. Surfaces, chains and routes of several steps aren't counted, and can be far faster. Against 5 measured rates of silanes' and aluminium alkyls' eliminations at high pressure, the rates were off by a mean factor of 18.1 in ωB97M-V, 19.8 in PBE0-D3(BJ) and 86.0 in r²SCAN-D4. As free-energy barriers, in ωB97M-V, 8 differences between them of over 0.2 eV (0.68 on average) were 29% off, and 100% had the right sign. So ωB97M-V missed our pass mark (tenfold, with differences under 50% off and 85% right in sign). No transition metal's rate was checked, nor the slowing at low pressure."], "members": [{"member": "MoOI3", "note": "In ωB97M-V at 300 °C the fastest is MoOI3 → MoOI2 + I, which has only a ceiling. It's for single molecules, with no oligomer counted. Its own record has doubts.", "ωB97M-V": -2.1, "PBE0-D3(BJ)": -4.4, "r²SCAN-D4": -5.7, "ωB97M(2)": -5.0, "CCSD(T)": -4.2}, {"member": "WOI3", "note": "In ωB97M-V at 300 °C the fastest is WOI3 → WOI2 + I, which has only a ceiling. It's for single molecules, with no oligomer counted.", "ωB97M-V": -5.1, "PBE0-D3(BJ)": -6.9, "r²SCAN-D4": -7.6, "ωB97M(2)": -7.6, "CCSD(T)": -6.9}], "agreement": {"margin": 0.5, "all methods": {"on_each_member's_sign": {"agree": 2, "disagree": 0}, "on_each_pair's_order": {"agree": 1, "disagree": 0}}, "PBE0-D3(BJ) against ωB97M-V": {"on_each_member's_sign": {"agree": 2, "disagree": 0}, "on_each_pair's_order": {"agree": 1, "disagree": 0}, "mean_difference": -2.05, "mean_absolute_difference_as_percent_of_the_mean_size": 56.9, "mean_absolute_difference_in_changes_between_members_as_percent_of_their_mean_size": 16.7}, "r²SCAN-D4 against ωB97M-V": {"on_each_member's_sign": {"agree": 2, "disagree": 0}, "on_each_pair's_order": {"agree": 1, "disagree": 0}, "mean_difference": -3.05, "mean_absolute_difference_as_percent_of_the_mean_size": 84.7, "mean_absolute_difference_in_changes_between_members_as_percent_of_their_mean_size": 36.7}, "ωB97M(2) against ωB97M-V": {"on_each_member's_sign": {"agree": 2, "disagree": 0}, "on_each_pair's_order": {"agree": 1, "disagree": 0}, "mean_difference": -2.7, "mean_absolute_difference_as_percent_of_the_mean_size": 75.0, "mean_absolute_difference_in_changes_between_members_as_percent_of_their_mean_size": 13.3}, "CCSD(T) against ωB97M-V": {"on_each_member's_sign": {"agree": 2, "disagree": 0}, "on_each_pair's_order": {"agree": 1, "disagree": 0}, "mean_difference": -1.95, "mean_absolute_difference_as_percent_of_the_mean_size": 54.2, "mean_absolute_difference_in_changes_between_members_as_percent_of_their_mean_size": 10.0}}}]}